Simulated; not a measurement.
{"formula": "Ac3Cu2AmO8", "space_group": "P4mm", "property": "band gap", "method": {"name": "HSE06, without phonons or spin–orbit coupling", "program": "dft", "known_error": "In our tests HSE06 left no gap in two magnets that are measured to have one of about 1 eV or more."}, "notes": ["The calculation keeps the crystal's symmetry, so it could miss a gap that needs orbitals or charges to order, or atoms to pair.", "The remaining notes are on the crystal's structure and ground state.", "Nearly all the compounds of Am from which the hull is built are copies of like elements' compounds, so a missing competing phase is likelier than usual.", "r²SCAN binds monovalent Cu in oxides too weakly against divalent Cu and the metal, by about 0.1 eV for each Cu atom in our test against measurement. So it makes Cu₂O unstable against CuO and Cu, though the real one is stable.", "A partly filled 5f shell has several states in r²SCAN, and a calculation can end in one that is up to 0.1 eV per atom above the lowest, with another gap and another ranking of the magnetic orders. In our tests against measurement, r²SCAN bound trivalent americium too weakly, by about 0.8 eV for each Am atom, and tetravalent by 0.4. So it can make americium divalent where it really isn't.", "The ground state's moments on americium are the spins alone, without the orbital moments that spin–orbit coupling brings. In trivalent americium, the usual kind, the orbital moment cancels the spin, so americium may really have no moment.", "r²SCAN puts the filled 5f levels of americium too high and the empty ones too low, which can close a gap, and then makes its magnetic order unreliable.", "Without a U, r²SCAN can turn an insulating oxide or halide with moments into a metal.", "r²SCAN can give a metal moments that are too large, or that the real one lacks, and can choose the wrong order."], "caution": "The crystal's structure or ground state is in some doubt; see the notes after the results.", "values": {"band_gap_eV": 0.0}, "structure": {"cell": {"a": 4.035, "c": 12.856}, "sites": [["Cu", "1a", 0, 0, 0], ["Cu", "1b", 0.5, 0.5, 0.476], ["Ac", "1a", 0, 0, 0.3306], ["Ac", "1a", 0, 0, 0.6269], ["Ac", "1b", 0.5, 0.5, 0.8404], ["Am", "1b", 0.5, 0.5, 0.1252], ["O", "2c", 0.5, 0, 0.2181], ["O", "2c", 0.5, 0, 0.475], ["O", "2c", 0.5, 0, 0.7351], ["O", "2c", 0.5, 0, 0.9985]], "relaxed_in": "r²SCAN", "starting_structure": "a guess, made by putting other elements into another crystal's structure, with its cell estimated from like compounds, by learned potentials and a fit to DFT's volumes"}, "ground_state": {"method": "r²SCAN", "program": "dft", "energy_above_hull_meV_per_atom": 44, "band_gap_eV": 0.0, "band_gap_with_spin_orbit_eV": 0.0, "magnetic_order": "ferromagnetic", "kind_of_order_is_decided_in_this_method": false}, "notes_on_the_results": {"notes": ["Neither spin has a gap at the Fermi level in HSE06.", "The remaining notes are on the crystal's structure and ground state.", "The magnetic order is undecided, since the lowest states are too close to rank with confidence."]}, "run_times": {"this_property": ["HSE06 single point with band energies, 4 runs (14 atoms, 72 k-points, bands at 5 k-points, spin-polarised): 15 to 20 min each on 32 vCPUs (Intel Xeon), summing to 74 min.", "PBEsol+U single point, 3 runs (14 atoms, 16 k-points, spin-polarised): 42 to 50 s each on 4 vCPUs (Intel Xeon), summing to 2.3 min.", "PBEsol+U search for the lowest filling of the orbitals (14 atoms, 16 k-points, spin-polarised, light settings): 2.5 min on 4 vCPUs (Intel Xeon).", "Together these used 40 vCPU-hours."]}}